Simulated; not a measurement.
{"material": "Al0.67Sc0.33N with Y on 16.7% of the cation sites, as a (0001) film at +2% biaxial strain", "series": ["Wurtzites with 8 Y on cation sites, in a cell of 48 formula units, as a film at +2% strain: the host changes", "Al0.67Sc0.33N with 8 X on cation sites, in a cell of 48 formula units, as a film at +2% strain: the element X changes", "Al0.67Sc0.33N with n Y on cation sites, in a cell of 48 formula units, as a film at +2% strain: the number n changes", "Al0.67Sc0.33N with 8 Y on cation sites, in a cell of 48 formula units, as a film: the strain changes"], "method": "Plane-wave PAW DFT in our DFT code, with static nuclei, in a neutral periodic cell of 48 formula units, Al24Sc16Y8N48. Structures were searched with the learned potential PET-MAD, which also proposed the steps, and relaxed on r²SCAN+rVV10's forces at the k-point (¼, ¼, ¼). Values in r²SCAN, PBEsol and LDA are each relaxed again in that functional, on its own lattice, and HSE06's are single points on the r²SCAN+rVV10 structures. Energies, gaps and charges are taken on four k-points that include Γ, after a search for lower electronic states, which also tries spin in the main method, and in the others if the gap is narrow. A gap is between the last filled and the first empty level there, a defect's included. The smooth cutoff is centred at 570 eV, or 510 eV in HSE06. The film is a bulk cell with no surfaces, whose plane is held at this strain from the same composition's stress-free wurtzite phase (positive is tensile). Its height is free. The cations are in one fixed quasi-random arrangement. Coordinations are Hoppe's effective ones, with their weighted bond lengths. The dopants' and vacancies' sites aren't searched again in the reversed state, so it can differ in energy. Uniform reversal is a climbing elastic band on which the columns of atoms along c are held in step. The atoms are otherwise free. A barrier is its top over the starting state. That top wasn't tested for a second unstable direction, so a lower way may lie beside it. The polarisation is half the charge that a reversal moves along c, by Berry phases. Those phases, and the images' and the reversed state's energies, are at (¼, ¼, ¼). The steepest slope is the field along c at which the band's own path would run downhill throughout. Nothing is relaxed in a field, so it only estimates the intrinsic coercive field. Real films switch by nuclei and moving walls, at lower fields. The free path holds no atoms, and its barrier depends on the cell's size. It was searched with PET-MAD, on which its way between the saddles rests. The other methods have only the saddle that is highest in the main one.", "known_errors": ["The checks against measurements give mean differences, for r²SCAN+rVV10 unless another method is named. Our marks were set beforehand. A value's is in brackets, and changes between compositions or stresses have to be within 50% of their size, with 80% going the right way.", "The polarisation, against the remanent one of AlScN, AlBN, AlYN, AlGdN, GaScN and ZnMgO films: 7% off on 15 values (mark 10%); the changes are 37% off; 6 of 6 go the right way. This met our marks.", "The steepest slope of a uniform reversal's energy against its polarisation, in stress-free cells, against alloy films' coercive fields: 4.0 times as large on 9 values (mark 50%). This missed our marks. In clamped AlScN it's 6 times. Films switch by nuclei and moving walls.", "That slope's relative changes, against those of coercive fields: the changes are 39% off; 12 of 14 go the right way. This met our marks.", "Barriers have no measured values. Other dopants weren't checked, nor the effects of vacancies.", "VASP's r²SCAN+rVV10 differs by 1% on 6 barriers (of 228 meV per formula unit on average).", "In undoped crystals, on 24 barriers (of 409 meV per formula unit on average), the differences from the RPA are 3% for r²SCAN+rVV10, 4% for r²SCAN, 8% for PBEsol, 4% for LDA and 2% for HSE06.", "The free path is searched twice, the second time harder, and the lower sound one is kept. ", "Our DFT code warns that the Berry phases' mesh is coarse, but 2×2×4 k-points changed 7 polarisations by 0.2% at most.", "Another quasi-random arrangement of the dopants changed 12 uniform barriers by 4% on average, and 19 meV per formula unit at most."], "starting_state": {"r²SCAN+rVV10": {"a_A": 3.472, "c_A": 4.848, "c_over_a": 1.396, "mean_u": 0.4253, "least_and_most_buckling_of_a_column_A": [0.11, 0.55], "volume_per_cation_site_A3": 25.31, "by_element": {"Al": {"coordination": 3.9, "bond_A": 1.933, "bader_charge_e": 2.48}, "Sc": {"coordination": 4.2, "bond_A": 2.126, "bader_charge_e": 1.89}, "Y": {"coordination": 4.4, "bond_A": 2.26, "bader_charge_e": 1.97}, "N": {"coordination": 3.7, "bond_A": 2.014, "bader_charge_e": -2.2}}, "mean_stress_in_the_plane_GPa": 3.8}, "gap_eV": {"r²SCAN+rVV10": 2.6, "HSE06": 3.38}}, "uniform_reversal": {"by the layered hexagonal structure": {"motion": "Each buckled layer flattens, and buckles the other way.", "barrier_meV_per_formula_unit": {"r²SCAN+rVV10": 95.3, "r²SCAN": 106.3, "PBEsol": 61.7, "LDA": 55.3, "HSE06": 93.0}, "polarisation_uC_per_cm2": {"r²SCAN+rVV10": 72.8, "r²SCAN": 75.6, "PBEsol": 66.2, "LDA": 63.4}, "steepest_slope_as_a_field_there_and_back_MV_per_cm": {"r²SCAN+rVV10": [12.0, 12.2], "r²SCAN": [12.8, 13.1], "PBEsol": [8.6, 8.7], "LDA": [8.3, 8.2]}, "reversed_state's_energy_meV_per_formula_unit": {"r²SCAN+rVV10": 0.3, "r²SCAN": 0.1, "PBEsol": 1.0, "LDA": 1.5}, "r²SCAN+rVV10": {"anions'_mean_travel_against_the_cations_A": 0.728, "effective_charge_of_an_anion_over_that_travel_e": -3.16, "images": {"charge_switched_uC_per_cm2": [0.0, 5.6, 13.1, 23.4, 37.1, 54.1, 73.4, 92.4, 109.0, 122.4, 132.5, 140.0, 145.6], "energy_meV_per_formula_unit": [0.0, 4.8, 17.7, 37.0, 61.2, 84.4, 94.6, 84.7, 62.0, 38.0, 18.4, 5.3, 0.3], "largest_force_left_eV_per_A": 0.03}}, "top": {"r²SCAN+rVV10": {"a_A": 3.472, "c_A": 4.556, "c_over_a": 1.312, "mean_u": 0.5009, "least_and_most_buckling_of_a_column_A": [-0.03, 0.01], "volume_per_cation_site_A3": 23.78, "by_element": {"Al": {"coordination": 3.8, "bond_A": 1.938, "bader_charge_e": 2.49}, "Sc": {"coordination": 4.6, "bond_A": 2.115, "bader_charge_e": 1.87}, "Y": {"coordination": 4.7, "bond_A": 2.235, "bader_charge_e": 1.95}, "N": {"coordination": 3.9, "bond_A": 2.024, "bader_charge_e": -2.2}}, "mean_stress_in_the_plane_GPa": -7.1}, "gap_eV": {"r²SCAN+rVV10": 1.35, "HSE06": 2.06}}}}, "lowest_free_path_found": {"search": "PET-MAD relaxed 10 paths, towards 1 reversed state. The one that was kept, by its r²SCAN+rVV10 top, began as the route by the layered hexagonal structure, taken by single columns. It has 11 high summits in PET-MAD, of which r²SCAN+rVV10 refined 1.", "barrier_meV_per_formula_unit": {"r²SCAN+rVV10": 30.0, "r²SCAN": 30.6, "PBEsol": 24.9, "LDA": 24.0, "HSE06": 28.9}, "r²SCAN+rVV10": {"barrier_eV_per_cell": 1.44, "barrier_over_the_lowest_uniform_one": 0.31, "columns_at_the_top": {"under a fifth of the way": 3, "on their way": 4, "over four fifths of the way": 17}}, "top": {"r²SCAN+rVV10": {"a_A": 3.472, "c_A": 4.818, "c_over_a": 1.388, "mean_u": 0.54, "least_and_most_buckling_of_a_column_A": [-0.54, 0.49], "volume_per_cation_site_A3": 25.15, "by_element": {"Al": {"coordination": 3.9, "bond_A": 1.928, "bader_charge_e": 2.48}, "Sc": {"coordination": 4.2, "bond_A": 2.126, "bader_charge_e": 1.89}, "Y": {"coordination": 4.5, "bond_A": 2.26, "bader_charge_e": 1.97}, "N": {"coordination": 3.6, "bond_A": 2.009, "bader_charge_e": -2.2}}, "mean_stress_in_the_plane_GPa": 1.9}, "gap_eV": {"r²SCAN+rVV10": 2.19, "HSE06": 2.95}}}, "changes": {"from": "Al0.67Sc0.33N with Y on 16.7% of the cation sites, as a (0001) film at 0% biaxial strain", "the barrier to uniform reversal by the layered hexagonal structure, in meV per formula unit": {"r²SCAN+rVV10": -79.6, "r²SCAN": -81.5, "PBEsol": -70.4, "LDA": -68.4, "HSE06": -79.0, "methods_agree_on_the_sign": "yes"}, "the barrier on the lowest free path found, in meV per formula unit": {"r²SCAN+rVV10": -15.6, "r²SCAN": -14.3, "PBEsol": -16.0, "LDA": -16.6, "HSE06": -14.2, "methods_agree_on_the_sign": "yes"}, "the polarisation that reverses by the layered hexagonal structure, in μC/cm²": {"r²SCAN+rVV10": -16.7, "r²SCAN": -15.8, "PBEsol": -19.3, "LDA": -20.4, "methods_agree_on_the_sign": "yes"}}, "r²SCAN+rVV10_structure_at_the_top_by_the_layered_hexagonal_structure": {"cell_A": [[10.416, 0.0, 0.0], [0.0, 12.028, 0.0], [0.0, 0.0, 9.112]], "fractional_positions": {"Al": "0.0008 0.0071 0.9892; 0.1653 0.2416 0.9849; 0.0001 0.1578 0.2203; 0.9955 0.0074 0.4742; 0.9954 0.1540 0.7421; 0.1629 0.9293 0.2321; 0.0022 0.5010 0.4753; 0.9995 0.6789 0.7366; 0.1585 0.9257 0.7315; 0.3386 0.1626 0.2274; 0.4997 0.4076 0.2390; 0.5106 0.2487 0.4736; 0.3371 0.4998 0.9857; 0.4934 0.7523 0.9865; 0.4980 0.9198 0.2201; 0.4924 0.7482 0.4751; 0.4957 0.9180 0.7437; 0.8425 0.2383 0.9959; 0.6683 0.1670 0.2193; 0.8328 0.2424 0.4646; 0.6735 0.1613 0.7451; 0.8329 0.9300 0.2244; 0.6645 0.4908 0.4688; 0.8411 0.9289 0.7404", "Sc": "0.1758 0.4074 0.2257; 0.0051 0.4994 0.9852; 0.1655 0.7620 0.9780; 0.1636 0.7634 0.4857; 0.3271 0.9983 0.9852; 0.4997 0.2484 0.9884; 0.3373 0.9944 0.4781; 0.3385 0.1603 0.7348; 0.5028 0.4054 0.7196; 0.3334 0.6719 0.2284; 0.3403 0.5034 0.4744; 0.3292 0.6745 0.7326; 0.6659 0.0016 0.9834; 0.8382 0.4028 0.2347; 0.8297 0.7660 0.9811; 0.6538 0.6703 0.2309", "Y": "0.1634 0.2365 0.4780; 0.1683 0.4168 0.7325; 0.9983 0.6739 0.2305; 0.6619 0.0093 0.4819; 0.8431 0.3991 0.7249; 0.6661 0.4930 0.9874; 0.8270 0.7574 0.4845; 0.6599 0.6696 0.7308", "N": "0.9987 0.0007 0.2261; 0.1694 0.2303 0.2214; 0.9790 0.1585 0.4716; 0.1594 0.4227 0.4748; 0.0009 0.0010 0.7385; 0.1519 0.2308 0.7408; 0.0034 0.1646 0.9927; 0.1812 0.4087 0.9880; 0.0052 0.4930 0.2260; 0.1740 0.7741 0.2319; 0.0042 0.6579 0.4870; 0.1523 0.9364 0.4792; 0.9999 0.5239 0.7350; 0.1537 0.7669 0.7316; 0.9974 0.6737 0.9791; 0.1523 0.9296 0.9852; 0.3346 0.0024 0.2301; 0.5000 0.2456 0.2290; 0.3610 0.1647 0.4803; 0.5094 0.4051 0.4748; 0.3305 0.9883 0.7337; 0.5175 0.2350 0.7351; 0.3254 0.1685 0.9821; 0.4821 0.4144 0.9844; 0.3483 0.4953 0.2351; 0.4938 0.7652 0.2242; 0.3350 0.6759 0.4796; 0.4961 0.8989 0.4789; 0.3464 0.5064 0.7257; 0.4885 0.7668 0.7390; 0.3371 0.6612 0.9833; 0.4958 0.9082 0.9861; 0.6616 0.0040 0.2251; 0.8373 0.2306 0.2264; 0.6703 0.1890 0.4706; 0.8414 0.4108 0.4711; 0.6636 0.9992 0.7415; 0.8362 0.2172 0.7359; 0.6795 0.1722 0.9942; 0.8490 0.3943 0.9862; 0.6595 0.4873 0.2408; 0.8168 0.7729 0.2268; 0.6410 0.6532 0.4716; 0.8470 0.9324 0.4816; 0.6665 0.4897 0.7221; 0.8459 0.7699 0.7398; 0.6535 0.6778 0.9869; 0.8442 0.9352 0.9844"}}, "run_times": ["one route's r²SCAN+rVV10 relaxations and elastic bands in our DFT code, with starts and steps from PET-MAD (96 atoms): 710 s on 8 vCPUs (AMD EPYC 9755).", "a search for paths with PET-MAD, and its r²SCAN+rVV10 saddles in our DFT code, 2 runs (96 atoms): 1,681 to 3,897 s each on 16 vCPUs (Intel Xeon 6975P-C).", "r²SCAN+rVV10 single points in our DFT code, with a search for lower electronic states and Bader charges (96 atoms): 525 s on 8 vCPUs (AMD EPYC 9755).", "the phases, bands and saddle relaxed again in r²SCAN, in our DFT code, with steps from PET-MAD (96 atoms): 749 s on 8 vCPUs (AMD EPYC 9755).", "r²SCAN single points in our DFT code, with a search for lower electronic states (96 atoms): 336 s on 8 vCPUs (AMD EPYC 9755).", "the phases, bands and saddle relaxed again in PBEsol, in our DFT code, with steps from PET-MAD (96 atoms): 553 s on 8 vCPUs (AMD EPYC 9755).", "PBEsol single points in our DFT code, with a search for lower electronic states (96 atoms): 77 s on 8 vCPUs (AMD EPYC 9755).", "the phases, bands and saddle relaxed again in LDA, in our DFT code, with steps from PET-MAD (96 atoms): 567 s on 8 vCPUs (AMD EPYC 9755).", "LDA single points in our DFT code, with a search for lower electronic states (96 atoms): 63 s on 8 vCPUs (AMD EPYC 9755).", "HSE06 single points in our DFT code, with a search for lower electronic states (96 atoms): 67 s on one H100.", "r²SCAN+rVV10 single points in our DFT code, with a search for lower electronic states and Berry phases (96 atoms): 540 s on 8 vCPUs (AMD EPYC 9755).", "r²SCAN single points in our DFT code, with a search for lower electronic states and Berry phases (96 atoms): 573 s on 8 vCPUs (AMD EPYC 9755).", "PBEsol single points in our DFT code, with a search for lower electronic states and Berry phases (96 atoms): 160 s on 8 vCPUs (AMD EPYC 9755).", "LDA single points in our DFT code, with a search for lower electronic states and Berry phases (96 atoms): 153 s on 8 vCPUs (AMD EPYC 9755)."]}